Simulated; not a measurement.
{"formula": "Ag2SbTeS4", "space_group": "C2/c", "property": "Bader charges", "method": {"name": "r²SCAN, with Bader's analysis of the density", "program": "our DFT code", "known_error": "In our tests on over 100 crystals, our DFT code's and VASP's mean charges of an element differed by 0.01 e in the median, and by about 0.3 e at most, in perchlorates, where our DFT code's match a calculation with all the electrons."}, "notes": ["Sites are numbered by element in the order of the structure's list, and are given only where an element's atoms differ by 0.05 e or more.", "A Bader charge is not an oxidation state: in a salt it's usually smaller, and in an alloy it also counts how the atoms share the space.", "Our own script averages the atoms' charges, and gives any maximum of the density on a bond between two like atoms of a non-metal or metalloid to those atoms.", "Electrons between the atoms, as in an electride, count as an atom's unless the density has a maximum there.", "The values leave out spin–orbit coupling."], "structure": {"cell": {"a": 11.023, "b": 10.783, "c": 7.893, "beta": 131.93}, "sites": [["Ag", "4a", 0, 0, 0], ["Ag", "4c", 0.25, 0.25, 0], ["Sb", "4b", 0, 0.5, 0], ["Te", "4d", 0.25, 0.25, 0.5], ["S", "8f", 0.0444, 0.2456, 0.5684], ["S", "8f", 0.2384, 0.4969, 0.4721]], "relaxed_in": "r²SCAN", "starting_structure": "a calculated one from the Alexandria database"}, "values": {"mean_charges_e": {"Ag": 0.5, "Sb": 1.25, "Te": 0.77, "S": -0.76}, "charges_of_unlike_sites_e": {"S1": -0.73, "S2": -0.78}, "mean_basin_volumes_Å3": {"Ag": 19.0, "Sb": 20.3, "Te": 24.8, "S": 22.9}}, "ground_state": {"method": "r²SCAN", "program": "our DFT code", "energy_above_hull_meV_per_atom": 116, "magnetic_order": "none"}, "run_times": {"this_property": ["Our DFT code, r²SCAN single point with Bader charges (16 atoms, 288 k-points): 30 s on 16 vCPUs (AMD EPYC)."]}}